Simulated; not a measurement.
{"formula": "Sr2Ir3AgSn4", "space_group": "P-4m2", "property": "orbital make-up of the electronic states", "method": {"name": "r²SCAN, with Löwdin's projections of the states", "program": "our DFT code", "known_error": "In our tests on 61 crystals, our DFT code and VASP agreed within 0.05 eV on a centre and 1 point on a share nine times in ten, but another choice of orbitals often changes a share by 10 to 60% of itself, and typically moves a centre by 0.1 eV, or by 0.3 for an early metal's d and 0.7 for a metal's p."}, "notes": ["Our DFT code projects the states on free atoms' orbitals, made orthogonal by Löwdin's method, and our own script averages over energy, so counts and shares are approximate.", "A shell's centre is the mean energy of the middle 80% of its filled states, over all its element's atoms, and its marks are the means around their 10% and 90% points. Its count includes its share of the bonds, so a formally empty shell has one too.", "Energies are from the Fermi level, and states are counted down to −12 eV, or −17 for Sn 5s and Sn 5p. A shell may have gaps between its marks, so its centre is a mean and needn't be a level. Weight in a distant band can pull a mark far out, and the centre too.", "Densities of states are of both spins, and are converged to about 5%, except beside narrow peaks and in dips. Those at the Fermi level are averaged over about 0.1 eV, so beside a steep edge they take in its tail.", "The rest of the states lies in shells that aren't named, such as most elements' outer s, or in no orbital, as between the atoms. Most metals' empty p shells aren't projected on, so their neighbours' counts and shares take in part of that weight.", "The empty d shell of Sr is projected on for the shares, and not for the counts.", "The d shell of Sr is wide enough to take in part of the neighbours' states, so its weight at the Fermi level can be too high.", "These states are calculated without spin–orbit coupling, which would split Ir 5d and Sn 5p."], "structure": {"cell": {"a": 4.621, "c": 10.761}, "sites": [["Sr", "2g", 0, 0.5, 0.25], ["Ir", "1a", 0, 0, 0], ["Ir", "2g", 0, 0.5, 0.6257], ["Ag", "1b", 0.5, 0.5, 0], ["Sn", "1c", 0.5, 0.5, 0.5], ["Sn", "1d", 0, 0, 0.5], ["Sn", "2g", 0, 0.5, 0.8686]], "relaxed_in": "r²SCAN", "starting_structure": "a calculated one from the Alexandria database"}, "values": {"filled_shells": {"Ir 5d": {"electrons_per_atom": 8.3, "centre_eV": -2.38, "lower_mark_eV": -4.1, "upper_mark_eV": -1.0}, "Ag 4d": {"electrons_per_atom": 9.8, "centre_eV": -5.56, "lower_mark_eV": -6.1, "upper_mark_eV": -4.3}, "Sn 5s": {"electrons_per_atom": 1.5, "centre_eV": -7.86, "lower_mark_eV": -9.6, "upper_mark_eV": -3.0}, "Sn 5p": {"electrons_per_atom": 2.9, "centre_eV": -3.22, "lower_mark_eV": -6.1, "upper_mark_eV": -0.6}}, "states_at_the_fermi_level_per_eV_per_atom": 0.59, "mean_states_per_eV_per_atom_in_ranges_from_the_fermi_level": {"−1.5 to 0 eV": 0.55, "−0.3 to 0 eV": 0.59, "0 to 0.3 eV": 0.62, "0 to 1.5 eV": 0.44}, "shares_at_the_fermi_level_percent": {"Ir 5d": 37, "Sn 5p": 33, "Sr 4d": 18, "Sn 5s": 3, "Ag 4d": 1, "the rest": 9}, "states_at_the_fermi_level_per_eV_per_atom_of_its_element": {"Sr 4d": 0.52, "Ir 5d": 0.71, "Ag 4d": 0.072, "Sn 5s": 0.05, "Sn 5p": 0.48}}, "ground_state": {"method": "r²SCAN", "program": "our DFT code", "energy_above_hull_meV_per_atom": 45, "magnetic_order": "none"}, "notes_on_the_results": {"notes": ["Within 1.5 eV of the Fermi level the density of states, per eV and atom and averaged over about 0.1 eV, is highest (0.70) at the lower end of that range. Within 1.5 eV of the Fermi level it is lowest (0.34) at +1.35 eV."]}, "run_times": {"this_property": ["Our DFT code, r²SCAN single point with density of states, 2 runs (10 atoms, 256 k-points, 1,176-point k-mesh for the density of states): 41 to 44 s each on 16 vCPUs (AMD EPYC).", "Of these, the runs added for the analysis of the shells (methods run: r²SCAN) used 11 vCPU-minutes.", "Of these, the runs added for the analysis of the Fermi level (methods run: r²SCAN) used 12 vCPU-minutes.", "A calculation may also rest on runs that weren't added for it."]}}